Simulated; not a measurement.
{"formula": "Na2BiSbSe4", "space_group": "I-4m2", "property": "effective masses", "method": {"name": "r²SCAN+rVV10 without spin–orbit coupling or phonons, as the bare bands' conductivity masses, averaged over each edge's carriers at 300 K", "program": "The DFT code and BoltzTraP2 26.3.1", "known_error": "Our tests don't cover masses that fail their checks, or that are from a gap under 0.1 eV."}, "notes": ["The remaining notes are on the crystal's structure and ground state.", "Without spin–orbit coupling, the gap in r²SCAN+rVV10 of a compound of Pb, Bi or Po can be far wider than the real one, as it is in PbTe and Bi₂Te₃.", "With spin–orbit coupling a gap in r²SCAN+rVV10 is usually too narrow, so it needn't be nearer the real one than the gap without."], "caution": "Some of these results are doubtful; see the notes after them.", "values": {"electron_mass_mₑ": null, "hole_mass_mₑ": null}, "structure": {"cell": {"a": 5.815, "c": 11.959}, "sites": [["Na", "2a", 0, 0, 0], ["Na", "2c", 0, 0.5, 0.25], ["Bi", "2b", 0, 0, 0.5], ["Sb", "2d", 0, 0.5, 0.75], ["Se", "4e", 0, 0, 0.2549], ["Se", "4f", 0, 0.5, 0.5114]], "relaxed_in": "r²SCAN+rVV10", "starting_structure": "a calculated one from the Alexandria database"}, "ground_state": {"method": "r²SCAN+rVV10", "program": "dft", "energy_above_hull_meV_per_atom": 36, "magnetic_order": "none"}, "notes_on_the_results": {"notes": ["Carrier masses, by BoltzTraP2 on the DFT code's bands in r²SCAN+rVV10 without spin–orbit coupling, whose gap is 0.22 eV. They are averaged over the carriers in all of a band edge's valleys at 300 K, with one relaxation time. Below, k is in the reciprocal axes of the conventional cell. The figures in these notes are only a guide, and aren't given as values.", "Electrons, whose edge lies at a point near k = (0.54, 0.39, 0): 0.086 mₑ in the ab plane and 1.76 along c, with a harmonic mean of 0.13. Their band comes within 0.02 eV of that edge at the zone-boundary point k = (0.5, 0.5, 0.5). Their density-of-states mass, with all bands and valleys, is 1.42 mₑ. At the edge's own wavevector, the next band lies 0.47 eV higher. Among the states within 0.1 eV of the edge, that vertical distance falls to about 0.01 eV.", "Holes, whose edge lies at a point near k = (0.46, 0.46, 0.04): 0.069 mₑ in the ab plane and 1.44 along c, with a harmonic mean of 0.10. Their density-of-states mass, with all bands and valleys, is 0.40 mₑ. At the edge's own wavevector, the next band lies 0.93 eV lower. Among the states within 0.1 eV of the edge, that vertical distance falls to about 0.66 eV.", "The interpolation failed our checks on a uniform k-mesh of 245 points, so these masses are from one of 2,025, with any finer points near the band edges.", "These masses aren't settled, since they fail our usual checks: an interpolated band edge lies 25 meV from the calculated one."]}, "run_times": {"this_property": ["r²SCAN+rVV10 single point with band energies, 4 runs (8 atoms, 147 k-points): from 10 s (bands at 2 k-points) to 16 s (bands at 30 k-points) on 4 vCPUs (Intel Xeon), summing to 52 s.", "r²SCAN+rVV10 single point with band energies, 22 runs (8 atoms, 147 k-points): from 7 s (bands at 84 k-points) to 86 s (bands at 2,128 k-points) on 16 vCPUs, summing to 13 min.", "BoltzTraP2, band interpolation and Boltzmann transport (8 atoms, 4 bands, 627 irreducible k-points): 14 s on 4 vCPUs (AMD EPYC).", "BoltzTraP2, band interpolation and Boltzmann transport, 2 runs (8 atoms, 4 bands): 88 s (1,795 irreducible k-points) and 11 min (4,899 irreducible k-points) on 32 vCPUs.", "Together these used 10 vCPU-hours."]}}